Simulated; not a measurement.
{"formula": "MgCr2Pd9", "space_group": "P4/mmm", "property": "electric field gradients and quadrupole couplings", "method": {"name": "r²SCAN", "program": "our DFT code", "known_error": "In our tests on 74 crystals, none a known magnet or with a U, 83 quadrupole couplings lay typically 10% from the measured ones, but small ones can be far off, and in four salts with nearly degenerate d orbitals Fe's Mössbauer splittings were mostly 1.6 to 3 times too large."}, "notes": ["The gradients are for atoms at rest. Vzz is the tensor's principal value of largest size. A coupling is the size of eQVzz/h, for the isotope's tabulated quadrupole moment Q (Stone, IAEA, INDC(NDS)-0833, 2021). A site's number counts its element's sites in the structure's order.", "The gradients are those of the magnetic state, whose order, uneven filling of the orbitals or slight distortion can give a site a gradient or an asymmetry that the structure's symmetry forbids. Where it makes a site's atoms differ, the largest is given. An NQR line leaves out the hyperfine field of that order, which would split it.", "The remaining notes are on the crystal's structure and ground state.", "r²SCAN can give a metal moments that are too large, or that the real one lacks, and can choose the wrong order."], "caution": "Some of these results are doubtful; see the notes after them.", "structure": {"cell": {"a": 3.9, "c": 11.746}, "sites": [["Mg", "1a", 0, 0, 0], ["Cr", "2g", 0, 0, 0.3341], ["Pd", "1c", 0.5, 0.5, 0], ["Pd", "2e", 0, 0.5, 0.5], ["Pd", "2h", 0.5, 0.5, 0.3349], ["Pd", "4i", 0, 0.5, 0.1699]], "relaxed_in": "r²SCAN", "starting_structure": "a calculated one from the Alexandria database"}, "values": {"sites": {"Mg": {"Vzz_1e21_V_per_m2": 0.07, "asymmetry": 0.0, "Vzz_axis": "along c", "isotope": "25Mg", "quadrupole_coupling_size_MHz": 0.32, "highest_NQR_line_MHz": 0.096}, "Cr": {"Vzz_1e21_V_per_m2": 0.21, "asymmetry": 0.0, "isotope": "53Cr", "quadrupole_coupling_size_MHz": 0.774, "highest_NQR_line_MHz": 0.387}, "Pd1": {"Vzz_1e21_V_per_m2": -3.88, "asymmetry": 0.0, "isotope": "105Pd", "quadrupole_coupling_size_MHz": 61.9, "highest_NQR_line_MHz": 18.6}, "Pd2": {"Vzz_1e21_V_per_m2": -3.52, "asymmetry": 0.18, "isotope": "105Pd", "quadrupole_coupling_size_MHz": 56.2, "highest_NQR_line_MHz": 16.7}, "Pd3": {"Vzz_1e21_V_per_m2": -3.8, "asymmetry": 0.0, "isotope": "105Pd", "quadrupole_coupling_size_MHz": 60.7, "highest_NQR_line_MHz": 18.2}, "Pd4": {"Vzz_1e21_V_per_m2": -3.5, "asymmetry": 0.25, "isotope": "105Pd", "quadrupole_coupling_size_MHz": 55.8, "highest_NQR_line_MHz": 16.5}}}, "ground_state": {"method": "r²SCAN", "program": "our DFT code", "energy_above_hull_meV_per_atom": 0, "magnetic_order": "antiferromagnetic"}, "notes_on_the_results": {"notes": ["The gradient at Pd1, Pd2, Pd3 and Pd4 is what is left of large parts that cancel. In our repeats of gradients over 0.3 × 10²¹ V/m² that passed our other checks, our DFT code's and VASP's sizes differed by over a quarter at 3 of 36 sites of Pd and 12 of 55 of Pt.", "At Cr, Pd1, Pd2, Pd3 and Pd4, a coarser mesh of k-points may change the gradient by up to a quarter, or by 0.04 × 10²¹ V/m² where it is small."]}, "run_times": {"this_property": ["Our DFT code, r²SCAN single point with electric field gradients, 2 runs (24 atoms, spin-polarised): 63 s (243 k-points) and 1.7 min (512 k-points) on 16 vCPUs (AMD EPYC)."]}}